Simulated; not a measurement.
{"subject": "A step of wet etching: the Si–C bond of Si(OH)₂F–CH₃, attacked in water by OH⁻ with N(CH₃)₄⁺, with 3 further water molecules", "context": "The cluster is a free molecule that stands for one site of a low-k organosilicate, with no lattice to hold it. The etchant is met in concentrated TMAH. Clusters and etchants are crossed systematically, so this needn't be a workable etch, and one step's rate isn't a film's etch rate.", "cluster_smiles": "O[Si:1](O)(F)[CH3:2]", "etchant_smiles": "[OH-:3].C[N+](C)(C)C", "numbered_atoms": "1 is the centre, 2 leaves it, and 3 or an atom like it attacks. Protons on N, O, S and halogens are free to move, so the names are of the starting forms.", "total_charge": 0, "method": {"search": "A learned potential (OrbMol-v2), with a correction for the solvent that we fitted to DFT, searched at random for the complexes, intermediates and saddles, with protons passing directly or by way of the other molecules. It kept only paths on which the named etchant breaks the named bond, though a water may bind the centre too, and which leave the cluster's other bonds whole. So an attack by another of the molecules, on another bond or on a capping group may be faster. Most of that search ran on a quicker network that we taught to copy the potential, which then refined the lowest. All structures are closed shells, so no path by way of radicals, or of the solid's own electrons and holes, was searched.", "structures_and_vibrations": "B3LYP-D4 in PySCF, in a C-PCM continuum of water with SMD's radii (but at least 2 Å for metals), then converged the lowest candidates, followed each saddle downhill to both its ends by relaxations in short steps, and gave the vibrations, by differences of its forces. Its basis is def2-SVP on H to F, and def2-TZVP on heavier atoms without the main groups' f functions, with diffuse functions on N, chalcogens and halogens. Every structure, vibration and energy here is from DFT or beyond. ", "energies": "Final energies are single points by PySCF, in the def2-TZVPD basis with density fitting, in SMD's continuum of water at 25 °C, with SMD18's radii for Br and I and at least 2 Å for each metal. Elements past Kr have def2's scalar-relativistic core potentials, and there is no other relativity, no spin–orbit coupling and no counterpoise correction. The second continuum is C-PCM, with 1.2 times the van der Waals radii (1.32 Å for H, and at least 2.4 Å for metals) and no surface tensions. The values in a vacuum are on the same structures. There most ions with two or more negative charges don't bind their last electrons, which only the basis holds in. CCSD(T) is a composite estimate of its basis limit in a vacuum, with ωB97M-V's solvation energy added: Hartree–Fock in quadruple zeta, MP2's correlation extrapolated from triple and quadruple zeta (both by PySCF), and Psi4's DLPNO-CCSD(T) less its local MP2 in triple zeta, with its normal cut-offs, but for a tight one on pairs and looser ones on triples. The bases are jun-cc-pV(n+d)Z for H, B to F and Al to Cl, cc-pwCVnZ for the d block, and aug-cc-pwCVnZ less its highest diffuse shell for the heavier p block, with core potentials from Cu on. The d block's outer cores and the heavier p block's d shells are correlated, and other cores are frozen. On 14 small reactions of ours, the local approximation was 0.014 eV (0.6% of their mean size) from canonical CCSD(T) on average, and at most 0.04 eV (3%), and bound every complex a little too weakly.", "charges_and_bond_orders": "Charges, Wiberg's bond orders (both in intrinsic atomic orbitals) and frontier levels are ωB97M-V's in SMD. Atoms are numbered by their lines in that point's own structure, and angles are in degrees.", "free_energies": "A free energy adds to each method's energy the zero-point and thermal terms of a rigid rotor and harmonic oscillator, with Grimme's free-rotor entropy for soft modes, at 1 mol/L. Each state is the lowest arrangement that was found for it, with no symmetry number or entropy of conformers, so values are for one bond. Changes of conformer and of hydrogen bonds, the moves of protons away from an intermediate's centre or within the reactants' and products' complexes, and a metal's uptake of water are all taken to be fast.", "barriers_and_rates": "The barrier is the largest rise in free energy along the path, from the separate reactants, their complex, or any intermediate that is reached before that rise's top. B3LYP-D4, with estimated thermal terms, judges which minima off the path are so reached. But where such a minimum seemed deep enough to raise the barrier, and its way in lay within about 30 kJ/mol of that top, ωB97M-V at 25 °C settles it for all methods. Every method's barrier is along the path that is lowest by ωB97M-V, which needn't be its own lowest. Rates are Eyring's, with no tunnelling or recrossing. The continuum is that of pure water at 25 °C at every temperature, which is a rough stand-in for a hot or concentrated bath, and its own entropy is counted in the energy. Bringing molecules together costs a gas's entropy here, so a barrier from the separate reactants probably grows too fast with temperature, by roughly 15 kJ/mol in 100 K, and these rates give no reliable activation energy."}, "known_errors": "These calculations missed their check against measurements, in every method. On 31 measured rates of molecules in water, ωB97M-V's barriers are 13 kJ/mol (17%) off on average, which is over a hundredfold in rate. It orders 49 of 53 clearly different pairs of molecules' rates rightly, but its differences are about as far off as the measured ones are large. Against 19 etch rates of Si, Ge and their compounds, each taken as one site's barrier, it's 27 kJ/mol (30%) off, and orders only 16 of 21 clear pairs rightly, so it doesn't predict selectivities. Its 22 activation energies are 30 kJ/mol (51%) too low on average. No molecule tested an oxidation, fluoride's attack on Si, or any bond of Si or Ge but Si–O, and nothing tested HfO₂, ZrO₂, a low-k film or any III–V compound but AlN. Water's own path also runs in such a bath, so a barrier above water's doesn't mean that this etchant slows the step. In our own tests, three new searches in place of the one, with an earlier and less thorough way of following them up, moved 102 barriers by 4 kJ/mol (6%) on average, 13 of them by over 10, and by at most 26. Converging and vibrating the structures again in a triple-zeta basis on every atom moved 21 smaller cases' barriers by 1.2 kJ/mol (1.4%) on average, and by at most 4. The forces leave out the grid's response. Adding it, on a finer grid, moved 34 structures' free energies by 0.3 kJ/mol on average (0.4% of a typical barrier), and by at most 3.", "separate_reactants": {"about": "The zero of every level is the cluster alone at 1 mol/L, and the etchant together with its waters at 1 mol/L, each in the continuum. That leaves out the coming together of C₄H₁₂N⁺ and OH⁻ from a dilute bath, whose free energy is +6 kJ/mol by ωB97M-V at 1 mol/L, from three waters round each.", "cluster": {"centre": "Si2", "centre's_charge": 1.91, "centre's_neighbours": [{"atoms": "Si2–C1", "group": "CH₃, which leaves", "length_ang": 1.829, "bond_order": 0.83, "charge": -0.95}, {"atoms": "Si2–O3", "group": "OH", "length_ang": 1.637, "bond_order": 0.77, "charge": -0.91, "hydrogen_bonds_accepted": 0, "angle_from_the_leaving_atom": 110}, {"atoms": "Si2–O4", "group": "OH", "length_ang": 1.637, "bond_order": 0.77, "charge": -0.91, "hydrogen_bonds_accepted": 0, "angle_from_the_leaving_atom": 110}, {"atoms": "Si2–F5", "group": "F", "length_ang": 1.627, "bond_order": 0.61, "charge": -0.6, "hydrogen_bonds_accepted": 0, "angle_from_the_leaving_atom": 110}], "highest_filled_eV": -11.756, "lowest_empty_eV": 0.713}, "etchant_with_its_waters": {"molecules": "C₄H₁₂N⁺ + OH⁻ + 3 H₂O", "highest_filled_eV": -9.823}}, "mechanism": "associative: the centre takes a new group, and the bond breaks afterwards", "lowest_path_found": [{"point": "the reactants' complex", "molecules": "SiCH₄O₂F⁻ + C₄H₁₂N⁺ + 4 H₂O", "free_energy_at_25_C_kJ_per_mol": {"ωB97M-V": -23.6, "PBE0-D3(BJ)": -23.8, "r²SCAN-D4": -26.7, "LC-ωPBE-D3(BJ)": -20.1, "ωB97M-V in C-PCM": -27.7}, "energy_without_thermal_terms_by_ωB97M-V_kJ_per_mol": -88.7, "centre": "Si2", "centre's_charge": 1.83, "centre's_neighbours": [{"atoms": "Si2–C5", "group": "CH₃, which leaves", "length_ang": 1.852, "bond_order": 0.78, "charge": -0.95}, {"atoms": "Si2–O1", "group": "OH", "length_ang": 1.648, "bond_order": 0.76, "charge": -0.94, "hydrogen_bonds_accepted": 0, "angle_from_the_leaving_atom": 108}, {"atoms": "Si2–O3", "group": "O", "length_ang": 1.592, "bond_order": 0.94, "charge": -1.04, "hydrogen_bonds_accepted": 3, "angle_from_the_leaving_atom": 116}, {"atoms": "Si2–F4", "group": "F", "length_ang": 1.651, "bond_order": 0.57, "charge": -0.61, "hydrogen_bonds_accepted": 0, "angle_from_the_leaving_atom": 105}]}, {"point": "saddle 1", "what": "Between the two ends of its descents, Si2–O6 forms.", "unstable_mode_per_cm": "127i", "that_mode_mostly_changes": ["Si2–O6"], "free_energy_at_25_C_kJ_per_mol": {"ωB97M-V": 31.3, "PBE0-D3(BJ)": 35.0, "r²SCAN-D4": 27.9, "LC-ωPBE-D3(BJ)": 38.9, "ωB97M-V in C-PCM": 18.0}, "energy_without_thermal_terms_by_ωB97M-V_kJ_per_mol": -40.8, "centre": "Si2", "centre's_charge": 1.85, "centre's_neighbours": [{"atoms": "Si2–C5", "group": "CH₃, which leaves", "length_ang": 1.857, "bond_order": 0.79, "charge": -0.94}, {"atoms": "Si2–O1", "group": "OH", "length_ang": 1.647, "bond_order": 0.76, "charge": -0.92, "hydrogen_bonds_accepted": 0, "angle_from_the_leaving_atom": 117}, {"atoms": "Si2–O3", "group": "OH", "length_ang": 1.66, "bond_order": 0.73, "charge": -0.92, "hydrogen_bonds_accepted": 0, "angle_from_the_leaving_atom": 119}, {"atoms": "Si2–F4", "group": "F", "length_ang": 1.661, "bond_order": 0.55, "charge": -0.63, "hydrogen_bonds_accepted": 0, "angle_from_the_leaving_atom": 102}, {"atoms": "Si2–O6", "group": "OH", "length_ang": 2.438, "bond_order": 0.18, "charge": -0.91, "hydrogen_bonds_accepted": 2, "angle_from_the_leaving_atom": 84}]}, {"point": "intermediate 1", "what": "an adduct", "molecules": "SiCH₆O₃F⁻ + C₄H₁₂N⁺ + 3 H₂O", "free_energy_at_25_C_kJ_per_mol": {"ωB97M-V": -0.4, "PBE0-D3(BJ)": 7.1, "r²SCAN-D4": 4.1, "LC-ωPBE-D3(BJ)": 5.6, "ωB97M-V in C-PCM": -13.5}, "energy_without_thermal_terms_by_ωB97M-V_kJ_per_mol": -76.6, "centre": "Si2", "centre's_charge": 1.81, "centre's_neighbours": [{"atoms": "Si2–C5", "group": "CH₃, which leaves", "length_ang": 1.88, "bond_order": 0.75, "charge": -0.93}, {"atoms": "Si2–O1", "group": "OH", "length_ang": 1.703, "bond_order": 0.67, "charge": -0.89, "hydrogen_bonds_accepted": 1, "angle_from_the_leaving_atom": 118}, {"atoms": "Si2–O3", "group": "OH", "length_ang": 1.771, "bond_order": 0.54, "charge": -0.89, "hydrogen_bonds_accepted": 1, "angle_from_the_leaving_atom": 96}, {"atoms": "Si2–F4", "group": "F", "length_ang": 1.794, "bond_order": 0.44, "charge": -0.69, "hydrogen_bonds_accepted": 0, "angle_from_the_leaving_atom": 91}, {"atoms": "Si2–O13", "group": "OH", "length_ang": 1.7, "bond_order": 0.67, "charge": -0.88, "hydrogen_bonds_accepted": 1, "angle_from_the_leaving_atom": 121}]}, {"point": "saddle 2", "what": "Between the two ends of its descents, Si2–C5 breaks and H20 moves from O6 to C5.", "unstable_mode_per_cm": "1124i", "that_mode_mostly_changes": ["C5–H20", "O6–H20"], "free_energy_at_25_C_kJ_per_mol": {"ωB97M-V": 106.3, "PBE0-D3(BJ)": 107.6, "r²SCAN-D4": 101.0, "LC-ωPBE-D3(BJ)": 117.9, "ωB97M-V in C-PCM": 98.0}, "energy_without_thermal_terms_by_ωB97M-V_kJ_per_mol": 50.6, "centre": "Si2", "centre's_charge": 1.93, "centre's_neighbours": [{"atoms": "Si2–C5", "group": "CH₃, which leaves", "length_ang": 2.564, "bond_order": 0.21, "charge": -1.0}, {"atoms": "Si2–O1", "group": "OH", "length_ang": 1.66, "bond_order": 0.7, "charge": -0.88, "hydrogen_bonds_accepted": 1, "angle_from_the_leaving_atom": 88}, {"atoms": "Si2–O3", "group": "OH", "length_ang": 1.652, "bond_order": 0.74, "charge": -0.91, "hydrogen_bonds_accepted": 0, "angle_from_the_leaving_atom": 86}, {"atoms": "Si2–F4", "group": "F", "length_ang": 1.646, "bond_order": 0.56, "charge": -0.62, "hydrogen_bonds_accepted": 0, "angle_from_the_leaving_atom": 175}, {"atoms": "Si2–O6", "group": "OH", "length_ang": 1.641, "bond_order": 0.74, "charge": -0.97, "hydrogen_bonds_accepted": 1, "angle_from_the_leaving_atom": 74}], "other_changing_bonds": [{"atoms": "C5–H20", "length_ang": 1.594, "bond_order": 0.28}, {"atoms": "O6–H20", "length_ang": 1.111, "bond_order": 0.52}], "other_imaginary_modes_counted_as_real_per_cm": ["14i"]}, {"point": "the products' complex", "molecules": "SiH₂O₃F⁻ + C₄H₁₂N⁺ + CH₄ + 3 H₂O", "free_energy_at_25_C_kJ_per_mol": {"ωB97M-V": -110.4, "PBE0-D3(BJ)": -103.5, "r²SCAN-D4": -114.7, "LC-ωPBE-D3(BJ)": -103.0, "ωB97M-V in C-PCM": -120.0}, "energy_without_thermal_terms_by_ωB97M-V_kJ_per_mol": -168.0, "centre": "Si2", "centre's_charge": 1.92, "centre's_neighbours": [{"atoms": "Si2–C5", "group": "CH₄, which leaves", "length_ang": 4.069, "bond_order": 0, "charge": -0.67}, {"atoms": "Si2–O1", "group": "OH", "length_ang": 1.636, "bond_order": 0.75, "charge": -0.95, "hydrogen_bonds_accepted": 0}, {"atoms": "Si2–O3", "group": "OH", "length_ang": 1.655, "bond_order": 0.71, "charge": -0.93, "hydrogen_bonds_accepted": 0}, {"atoms": "Si2–F4", "group": "F", "length_ang": 1.638, "bond_order": 0.58, "charge": -0.61, "hydrogen_bonds_accepted": 0}, {"atoms": "Si2–O6", "group": "O", "length_ang": 1.575, "bond_order": 0.99, "charge": -1.08, "hydrogen_bonds_accepted": 2}]}], "barrier": {"at_25_C_kJ_per_mol": {"ωB97M-V": 130.0, "PBE0-D3(BJ)": 131.5, "r²SCAN-D4": 127.7, "LC-ωPBE-D3(BJ)": 138.0, "ωB97M-V in C-PCM": 125.7}, "range_over_the_methods_kJ_per_mol": 12.3, "that_range_as_percent_of_ωB97M-V's_barrier": 9, "by_ωB97M-V_it_runs": "from the reactants' complex to saddle 2", "its_parts_by_ωB97M-V_kJ_per_mol": {"energy_in_a_vacuum": 146.7, "the_continuum": -7.4, "zero_point_energy": -12.0, "thermal_enthalpy": -1.8, "minus_T_times_entropy": 4.4}, "the_same_rise_by_the_structures'_B3LYP-D4_kJ_per_mol": 162.1}, "rates": [{"celsius": 25, "barrier_by_ωB97M-V_kJ_per_mol": 130.0, "log10_of_the_rate_per_second_with_1_mol_per_L_of_etchant_with_its_parts_together": {"ωB97M-V": -10.0, "PBE0-D3(BJ)": -10.2, "r²SCAN-D4": -9.6, "LC-ωPBE-D3(BJ)": -11.4, "ωB97M-V in C-PCM": -9.2}}, {"celsius": 80, "barrier_by_ωB97M-V_kJ_per_mol": 130.5, "log10_of_the_rate_per_second_with_1_mol_per_L_of_etchant_with_its_parts_together": {"ωB97M-V": -6.4, "PBE0-D3(BJ)": -6.7, "r²SCAN-D4": -6.1, "LC-ωPBE-D3(BJ)": -7.6, "ωB97M-V in C-PCM": -5.8}}], "net_reaction": {"about": "That bond's reaction with the neutral reagent, between separate molecules in the continuum with no explicit water, each at 1 mol/L but for water, which is pure. Against eight measured equilibria, ωB97M-V's net reactions are 28 kJ/mol (109%) too favourable for the four in which HF replaces a borate's OH, and 6 (47%) off on average for the rest.", "smiles": "C[Si](O)(O)F + O >> C + O[Si](O)(O)F", "free_energy_at_25_C_kJ_per_mol": {"ωB97M-V": -93.9, "PBE0-D3(BJ)": -88.8, "r²SCAN-D4": -99.0, "LC-ωPBE-D3(BJ)": -89.0, "CCSD(T)": -96.0, "ωB97M-V in C-PCM": -102.4}, "energy_without_thermal_terms_by_ωB97M-V_kJ_per_mol": -82.8}, "starts_in_the_search": 7549, "doubts": ["Some of these results are doubtful; see the notes after them."], "series": ["Si–CH₃, with OH or F on the centre, in which what changes is the number of F groups on the centre", "Si(OH)₂F–CH₃ with each etchant"], "structures_ang": {"the separate cluster": ["C 1.199 0.832 0.061", "Si -0.300 -0.211 0.174", "O -0.021 -1.671 -0.510", "O -1.580 0.573 -0.477", "F -0.668 -0.489 1.735", "H 2.050 0.339 0.557", "H 1.465 1.008 -0.993", "H 1.029 1.806 0.545", "H -0.723 -2.337 -0.564", "H -2.451 0.149 -0.529"], "the reactants' complex": ["O 1.659 1.989 -0.277", "Si 2.091 0.724 0.688", "O 0.992 0.317 1.767", "F 2.288 -0.540 -0.356", "C 3.788 1.052 1.353", "O 1.722 0.278 4.336", "C -1.754 -0.532 -0.556", "N -1.361 -0.961 -1.937", "C -0.386 -2.097 -1.848", "C -0.723 0.189 -2.656", "C -2.579 -1.405 -2.689", "O 0.134 -2.202 1.952", "O -1.259 1.599 2.124", "O -0.901 2.931 -0.210", "H 0.717 2.296 -0.290", "H -0.382 1.109 2.018", "H 4.492 1.306 0.544", "H 4.179 0.168 1.883", "H 3.767 1.893 2.064", "H 0.987 -0.157 4.792", "H -0.854 -0.224 -0.016", "H -2.227 -1.382 -0.049", "H -2.456 0.305 -0.638", "H 0.501 -1.749 -1.307", "H -0.119 -2.406 -2.866", "H -0.864 -2.924 -1.310", "H -0.435 -0.145 -3.660", "H -1.452 1.006 -2.720", "H 0.158 0.509 -2.090", "H -3.282 -0.565 -2.740", "H -3.030 -2.249 -2.154", "H -2.275 -1.711 -3.697", "H 0.471 -1.265 1.867", "H 1.450 0.291 3.374", "H -1.147 2.158 2.907", "H 0.696 -2.602 2.630", "H -1.458 2.503 -0.878", "H -1.146 2.493 0.647"], "saddle 1": ["O 2.100 -0.423 -0.459", "Si 1.720 -0.587 -2.053", "O 0.143 -0.925 -2.445", "F 2.262 -2.149 -2.213", "C 2.780 0.313 -3.283", "O 0.618 1.572 -1.799", "C -0.319 -2.569 1.101", "N -1.088 -1.436 1.713", "C -1.613 -0.543 0.629", "C -0.185 -0.645 2.611", "C -2.234 -1.982 2.510", "O 1.491 2.108 0.505", "O -1.041 3.039 1.287", "O -1.877 2.209 -1.270", "H 1.945 0.445 -0.026", "H -0.357 -0.090 -2.410", "H 3.602 -0.332 -3.632", "H 3.216 1.221 -2.841", "H 2.187 0.617 -4.160", "H -0.925 1.972 -1.529", "H 0.513 -2.152 0.526", "H -0.995 -3.132 0.446", "H 0.054 -3.211 1.909", "H -2.253 -1.137 -0.033", "H -0.765 -0.136 0.072", "H -2.185 0.267 1.093", "H 0.644 -0.253 2.011", "H 0.191 -1.308 3.399", "H -0.763 0.179 3.045", "H -2.884 -2.554 1.837", "H -2.784 -1.141 2.949", "H -1.833 -2.631 3.297", "H 2.233 2.729 0.475", "H 1.146 2.020 -0.473", "H 0.954 2.154 -2.494", "H -1.455 2.807 0.426", "H -2.136 2.919 -1.875", "H -0.107 2.765 1.153"], "intermediate 1": ["O 0.741 -3.572 1.015", "Si 1.306 -2.123 0.321", "O -0.320 -1.424 0.383", "F 2.972 -2.771 0.480", "C 1.476 -2.042 -1.550", "O 0.465 0.951 2.920", "C -0.828 1.032 -2.291", "N -0.513 2.115 -1.303", "C -1.470 2.036 -0.151", "C -0.643 3.451 -1.969", "C 0.890 1.941 -0.801", "O -1.706 -0.822 2.556", "O 1.809 -0.833 1.307", "O -0.934 -3.468 3.232", "H 1.454 -4.213 1.154", "H -0.932 -1.854 -0.229", "H 1.871 -1.051 -1.832", "H 2.171 -2.798 -1.945", "H 0.506 -2.154 -2.060", "H -0.408 0.509 2.941", "H -0.723 0.065 -1.789", "H -1.856 1.174 -2.645", "H -0.121 1.107 -3.125", "H -2.488 2.166 -0.537", "H -1.224 2.833 0.560", "H -1.361 1.055 0.324", "H -1.672 3.560 -2.331", "H -0.412 4.231 -1.234", "H 0.063 3.493 -2.807", "H 1.573 1.996 -1.656", "H 0.966 0.966 -0.311", "H 1.104 2.744 -0.087", "H -1.215 -1.035 1.705", "H -2.608 -0.596 2.287", "H 2.742 -0.912 1.552", "H 0.984 0.353 2.333", "H -1.321 -2.573 3.137", "H -0.339 -3.536 2.449"], "saddle 2": ["O -0.876 2.185 0.759", "Si -1.691 1.272 1.881", "O -3.116 1.911 2.422", "F -0.782 1.747 3.168", "C -3.084 0.316 -0.048", "O -1.444 -0.350 1.907", "C 1.791 -1.404 -2.828", "N 0.781 -0.885 -1.851", "C 1.484 -0.150 -0.748", "C 0.008 -2.031 -1.271", "C -0.160 0.048 -2.552", "O 0.934 -1.498 2.419", "O 2.854 0.451 2.359", "O 1.854 2.780 1.168", "H -1.142 2.038 -0.160", "H -3.882 1.696 1.871", "H -4.139 0.252 0.284", "H -3.004 1.206 -0.698", "H -2.914 -0.553 -0.715", "H -2.103 -0.358 1.012", "H 1.262 -1.937 -3.627", "H 2.469 -2.084 -2.299", "H 2.347 -0.553 -3.239", "H 2.038 0.687 -1.186", "H 0.732 0.219 -0.045", "H 2.167 -0.844 -0.247", "H 0.710 -2.700 -0.760", "H -0.498 -2.558 -2.089", "H -0.724 -1.631 -0.562", "H -0.899 0.406 -1.828", "H -0.655 -0.501 -3.361", "H 0.420 0.886 -2.957", "H 0.046 -1.088 2.237", "H 0.850 -1.905 3.294", "H 3.106 0.630 3.277", "H 2.155 -0.250 2.418", "H 2.199 1.961 1.588", "H 0.906 2.589 1.009"], "the products' complex": ["O 2.103 -0.228 -0.752", "Si 1.087 -0.225 -2.034", "O 0.792 -1.833 -2.292", "F 2.009 0.219 -3.312", "C 3.107 3.288 -1.663", "O -0.187 0.697 -1.942", "C -1.461 -0.185 1.286", "N -1.201 -1.614 1.655", "C -1.639 -2.506 0.533", "C 0.265 -1.808 1.902", "C -1.967 -1.959 2.897", "O 1.690 1.667 1.142", "O -2.628 -0.291 -2.217", "O -0.393 2.687 -0.268", "H 1.977 0.467 -0.055", "H 0.143 -2.058 -2.974", "H 3.629 3.894 -2.418", "H 3.110 3.818 -0.700", "H 3.616 2.321 -1.550", "H -0.321 1.944 -0.951", "H -2.539 -0.056 1.134", "H -0.919 0.041 0.362", "H -1.109 0.455 2.103", "H -1.456 -3.547 0.824", "H -1.059 -2.250 -0.361", "H -2.708 -2.340 0.354", "H 0.437 -2.860 2.159", "H 0.810 -1.539 0.991", "H 0.566 -1.157 2.731", "H -3.036 -1.821 2.696", "H -1.758 -3.003 3.157", "H -1.640 -1.292 3.703", "H 2.428 2.294 1.128", "H 0.941 2.144 0.695", "H -2.903 -0.047 -3.112", "H -1.699 0.076 -2.127", "H -0.158 3.496 -0.746", "H 2.069 3.115 -1.981"]}, "notes_on_the_results": {"doubts": ["The structures' own method gives a barrier 32 kJ/mol higher, so ωB97M-V's own saddle may lie elsewhere."]}, "run_times": ["search by a learned potential (OrbMol-v2) plus a model of solvation (38 atoms): 963 s on 32 vCPUs (Intel Xeon).", "convergence of saddles, with the descents to their ends, by B3LYP-D4 in C-PCM water, in PySCF, 2 runs (38 atoms): 1,121 to 2,333 s each on 16 vCPUs (AMD EPYC, Intel Xeon).", "relaxation of the lowest candidates by B3LYP-D4 in C-PCM water, in PySCF, 3 runs (38 atoms): 855 to 918 s each on 16 vCPUs (AMD EPYC).", "vibrations by B3LYP-D4 in C-PCM water, in PySCF, 5 runs (38 atoms): 1,063 to 1,517 s each on 32 vCPUs (AMD EPYC, Intel Xeon).", "search by a learned potential (OrbMol-v2) plus a model of solvation, 4 runs (3 to 10 atoms): 10 to 195 s each on 4 vCPUs (AMD EPYC).", "relaxation of the lowest candidates by B3LYP-D4 in C-PCM water, in PySCF, 4 runs (3 to 10 atoms): 17 to 61 s each on 4 vCPUs (AMD EPYC).", "vibrations by B3LYP-D4 in C-PCM water, in PySCF, 4 runs (3 to 10 atoms): 7 to 127 s each on 4 vCPUs (AMD EPYC, Intel Xeon).", "search by a learned potential (OrbMol-v2) plus a model of solvation (28 atoms): 2,044 s on 16 vCPUs (AMD EPYC).", "relaxation of the lowest candidates by B3LYP-D4 in C-PCM water, in PySCF (28 atoms): 419 s on 8 vCPUs (AMD EPYC).", "vibrations by B3LYP-D4 in C-PCM water, in PySCF (28 atoms): 659 s on 16 vCPUs (AMD EPYC).", "def2-TZVPD single points in PySCF, in four functionals in SMD water, and in ωB97M-V also in C-PCM and a vacuum, 5 runs (38 atoms): 959 to 1,223 s each on 8 vCPUs (AMD EPYC).", "def2-TZVPD single points in PySCF, in four functionals in SMD water, and in ωB97M-V also in C-PCM and a vacuum, 5 runs (3 to 28 atoms): 18 to 758 s each on 4 vCPUs (AMD EPYC)."]}